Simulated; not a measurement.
{"material": "amorphous Ti₀.₇Sr₀.₃O₁.₂₄N₀.₃₁ on 4H-SiC", "family": "amorphous insulators on GaN and silicon carbide", "design": {"channel": "4H-SiC", "host": "Ti", "guest": "Sr", "share": 0.3, "nitrogen": 0.2}, "what": "one periodic stack of amorphous Ti₀.₇Sr₀.₃O₁.₂₄N₀.₃₁ and 4H-SiC(0001), with two interfaces", "formula": "Sr12Ti28C120H24N14O59Si120", "method": "Quenched from the melt with the learned potential PET-MAD, and partly relaxed in r²SCAN with the channel's inner planes held. The barriers use this stack's line-up, HSE06 edges for the channel, and dielectric-dependent PBE0 edges for the vibrating glass. The channel is two mirrored halves, whose backs are capped with hydrogen and face each other across a gap.", "check_against_measurements": {"summary": "Barriers for holes were compared with 18 photoemission values from three groups, mostly of simple oxides on GaN. A change of insulator within one group's values was 0.63 eV off, against 1.03 eV for predicting no change, but among the metal oxides alone it was hardly better than predicting no change. Barriers for electrons failed the same check (1.6 eV off, no better than no change), and oxynitrides, the interface's own dipole and the other properties are unchecked.", "properties": {"barrier for holes": {"bar": "missed, with an error in a change of 0.63 eV, where 0.5 was allowed and predicting no change gives 1.03", "least_change_taken_as_resolved": "0.65 eV"}}, "failed": {"barrier for electrons": "an error in a change of 1.63 eV, against a bar of 0.50 and 1.60 for predicting no change"}}, "known_limit": "Against 12 measured cases on GaN and SiC, ten of this method's conduction edges were within about 0.8 eV, as often high as low. MgO's was about 3 eV too low, and that of an oxide of Al and Ti 1.5 eV too high. So a change in the barrier for electrons between insulators was no better than predicting none.", "caveats": ["By our own rule, a cell is partly crystallised if its cations' strongest Bragg peak is over half a perfect crystal's. Glassy ones have 0.15 to 0.4 of it, and some lie between.", "The hybrid's gaps of these glasses can miss those of real films by about 2 eV either way. Silica's is 9.9 eV against a measured 8.9 (Afanas'ev and Stesmans, 2000), and MgO's barriers on GaN are 2.3 eV for holes and 0.1 for electrons, against a measured 1.2 and 2.8 (Supardan and colleagues, 2019)."], "quench_ps": 13.8, "partly_crystallised": false, "strongest_bragg_peak_of_the_cations": 0.248, "barriers_ev": {"electrons": -0.85, "holes": 1.97}, "r2scan_gap_at_one_k_point_ev": 1.173, "largest_force_left_ev_angstrom": 0.334, "structure_from_learned_potential": {"lattice_angstrom": [[9.228, 5.328, 0.0], [-9.228, 5.328, 0.0], [0.0, 0.0, 46.304]], "sites_fractional": [["Si", 0.0086, 0.5056, 0.59], ["Si", 0.1654, 0.8341, 0.5932], ["Si", 0.9947, 0.997, 0.5925], ["Si", 0.1656, 0.3354, 0.5923], ["Si", 0.3328, 0.6714, 0.5948], ["Si", 0.3346, 0.164, 0.5942], ["Si", 0.4971, 0.5046, 0.5938], ["Si", 0.6654, 0.8314, 0.593], ["Si", 0.5026, 0.0011, 0.5931], ["Si", 0.6691, 0.3345, 0.5823], ["Si", 0.8321, 0.6678, 0.594], ["Si", 0.8359, 0.1692, 0.5895], ["C", 0.1701, 0.6718, 0.5777], ["C", 0.3352, 0.001, 0.5791], ["C", 0.1679, 0.167, 0.58], ["C", 0.3316, 0.5021, 0.5793], ["C", 0.5011, 0.8346, 0.5792], ["C", 0.5001, 0.3349, 0.5794], ["C", 0.6655, 0.6657, 0.5788], ["C", 0.8303, 0.9998, 0.5779], ["C", 0.6673, 0.1666, 0.5771], ["C", 0.8368, 0.5028, 0.5785], ["C", 0.9984, 0.8322, 0.5784], ["C", 0.0016, 0.3353, 0.5769], ["Si", 0.1683, 0.6682, 0.5376], ["Si", 0.3328, 0.9994, 0.5382], ["Si", 0.1668, 0.1662, 0.5384], ["Si", 0.3331, 0.5012, 0.5383], ["Si", 0.4996, 0.8329, 0.5383], ["Si", 0.4986, 0.3335, 0.5372], ["Si", 0.6664, 0.6672, 0.5381], ["Si", 0.8326, 0.9991, 0.5375], ["Si", 0.6663, 0.1653, 0.5362], ["Si", 0.8349, 0.502, 0.5367], ["Si", 0.9996, 0.8332, 0.5381], ["Si", 0.0013, 0.3338, 0.5369], ["C", 0.1667, 0.5, 0.524], ["C", 0.3333, 0.8333, 0.524], ["C", 0.1667, 1.0, 0.524], ["C", 0.3333, 0.3333, 0.524], ["C", 0.5, 0.6667, 0.524], ["C", 0.5, 0.1667, 0.524], ["C", 0.6667, 0.5, 0.524], ["C", 0.8333, 0.8333, 0.524], ["C", 0.6667, 1.0, 0.524], ["C", 0.8333, 0.3333, 0.524], ["C", 0.0, 0.6667, 0.524], ["C", 0.0, 0.1667, 0.524], ["Si", 0.1667, 0.5, 0.4831], ["Si", 0.3333, 0.8333, 0.4831], ["Si", 0.1667, 1.0, 0.4831], ["Si", 0.3333, 0.3333, 0.4831], ["Si", 0.5, 0.6667, 0.4831], ["Si", 0.5, 0.1667, 0.4831], ["Si", 0.6667, 0.5, 0.4831], ["Si", 0.8333, 0.8333, 0.4831], ["Si", 0.6667, 1.0, 0.4831], ["Si", 0.8333, 0.3333, 0.4831], ["Si", 0.0, 0.6667, 0.4831], ["Si", 0.0, 0.1667, 0.4831], ["C", 0.1667, 0.6667, 0.4695], ["C", 0.3333, 0.0, 0.4695], ["C", 0.1667, 0.1667, 0.4695], ["C", 0.3333, 0.5, 0.4695], ["C", 0.5, 0.8333, 0.4695], ["C", 0.5, 0.3333, 0.4695], ["C", 0.6667, 0.6667, 0.4695], ["C", 0.8333, 0.0, 0.4695], ["C", 0.6667, 0.1667, 0.4695], ["C", 0.8333, 0.5, 0.4695], ["C", 0.0, 0.8333, 0.4695], ["C", 0.0, 0.3333, 0.4695], ["Si", 0.1667, 0.6667, 0.4287], ["Si", 0.3333, 0.0, 0.4287], ["Si", 0.1667, 0.1667, 0.4287], ["Si", 0.3333, 0.5, 0.4287], ["Si", 0.5, 0.8333, 0.4287], ["Si", 0.5, 0.3333, 0.4287], ["Si", 0.6667, 0.6667, 0.4287], ["Si", 0.8333, 0.0, 0.4287], ["Si", 0.6667, 0.1667, 0.4287], ["Si", 0.8333, 0.5, 0.4287], ["Si", 0.0, 0.8333, 0.4287], ["Si", 0.0, 0.3333, 0.4287], ["C", 1.0, 0.5, 0.4152], ["C", 0.1667, 0.8333, 0.4152], ["C", 0.0, 0.0, 0.4152], ["C", 0.1667, 0.3333, 0.4152], ["C", 0.3333, 0.6667, 0.4152], ["C", 0.3333, 0.1667, 0.4152], ["C", 0.5, 0.5, 0.4152], ["C", 0.6667, 0.8333, 0.4152], ["C", 0.5, 1.0, 0.4152], ["C", 0.6667, 0.3333, 0.4152], ["C", 0.8333, 0.6667, 0.4152], ["C", 0.8333, 0.1667, 0.4152], ["Si", 1.0, 0.5, 0.3743], ["Si", 0.1667, 0.8333, 0.3743], ["Si", 0.0, 0.0, 0.3743], ["Si", 0.1667, 0.3333, 0.3743], ["Si", 0.3333, 0.6667, 0.3743], ["Si", 0.3333, 0.1667, 0.3743], ["Si", 0.5, 0.5, 0.3743], ["Si", 0.6667, 0.8333, 0.3743], ["Si", 0.5, 1.0, 0.3743], ["Si", 0.6667, 0.3333, 0.3743], ["Si", 0.8333, 0.6667, 0.3743], ["Si", 0.8333, 0.1667, 0.3743], ["C", 0.1667, 0.6667, 0.3607], ["C", 0.3333, 0.0, 0.3607], ["C", 0.1667, 0.1667, 0.3607], ["C", 0.3333, 0.5, 0.3607], ["C", 0.5, 0.8333, 0.3607], ["C", 0.5, 0.3333, 0.3607], ["C", 0.6667, 0.6667, 0.3607], ["C", 0.8333, 0.0, 0.3607], ["C", 0.6667, 0.1667, 0.3607], ["C", 0.8333, 0.5, 0.3607], ["C", 0.0, 0.8333, 0.3607], ["C", 0.0, 0.3333, 0.3607], ["H", 0.1667, 0.6667, 0.3376], ["H", 0.3333, 0.0, 0.3376], ["H", 0.1667, 0.1667, 0.3376], ["H", 0.3333, 0.5, 0.3376], ["H", 0.5, 0.8333, 0.3376], ["H", 0.5, 0.3333, 0.3376], ["H", 0.6667, 0.6667, 0.3376], ["H", 0.8333, 0.0, 0.3376], ["H", 0.6667, 0.1667, 0.3376], ["H", 0.8333, 0.5, 0.3376], ["H", 0.0, 0.8333, 0.3376], ["H", 0.0, 0.3333, 0.3376], ["Si", 0.998, 0.502, 0.9987], ["Si", 0.1662, 0.8351, 0.0019], ["Si", 0.0001, 0.9986, 0.999], ["Si", 0.1641, 0.3319, 0.0006], ["Si", 0.3338, 0.6686, 0.0001], ["Si", 0.3284, 0.1672, 0.0009], ["Si", 0.4949, 0.4981, 0.9978], ["Si", 0.665, 0.8386, 0.9998], ["Si", 0.498, 0.001, 0.0002], ["Si", 0.6636, 0.3335, 0.0005], ["Si", 0.8296, 0.668, 0.0006], ["Si", 0.8325, 0.1683, 0.9976], ["C", 0.1659, 0.6664, 0.0134], ["C", 0.3327, 0.0021, 0.0138], ["C", 0.1636, 0.1662, 0.0146], ["C", 0.332, 0.5011, 0.0132], ["C", 0.4979, 0.8351, 0.0143], ["C", 0.4975, 0.3345, 0.0133], ["C", 0.6614, 0.667, 0.0122], ["C", 0.8335, 0.0024, 0.0129], ["C", 0.665, 0.1664, 0.0133], ["C", 0.8313, 0.5009, 0.0138], ["C", 0.9981, 0.8323, 0.0145], ["C", 0.9983, 0.3353, 0.0128], ["Si", 0.1662, 0.6659, 0.0543], ["Si", 0.3335, 0.0006, 0.0546], ["Si", 0.1658, 0.1664, 0.0546], ["Si", 0.3335, 0.5003, 0.054], ["Si", 0.4999, 0.8338, 0.0545], ["Si", 0.4997, 0.334, 0.0541], ["Si", 0.6653, 0.6664, 0.0537], ["Si", 0.8336, 0.0009, 0.0537], ["Si", 0.6667, 0.1664, 0.054], ["Si", 0.8333, 0.5001, 0.0543], ["Si", 0.9995, 0.8332, 0.0546], ["Si", 0.9993, 0.3335, 0.0538], ["C", 0.1667, 0.5, 0.0679], ["C", 0.3333, 0.8333, 0.0679], ["C", 0.1667, 1.0, 0.0679], ["C", 0.3333, 0.3333, 0.0679], ["C", 0.5, 0.6667, 0.0679], ["C", 0.5, 0.1667, 0.0679], ["C", 0.6667, 0.5, 0.0679], ["C", 0.8333, 0.8333, 0.0679], ["C", 0.6667, 1.0, 0.0679], ["C", 0.8333, 0.3333, 0.0679], ["C", 0.0, 0.6667, 0.0679], ["C", 0.0, 0.1667, 0.0679], ["Si", 0.1667, 0.5, 0.1088], ["Si", 0.3333, 0.8333, 0.1088], ["Si", 0.1667, 1.0, 0.1088], ["Si", 0.3333, 0.3333, 0.1088], ["Si", 0.5, 0.6667, 0.1088], ["Si", 0.5, 0.1667, 0.1088], ["Si", 0.6667, 0.5, 0.1088], ["Si", 0.8333, 0.8333, 0.1088], ["Si", 0.6667, 1.0, 0.1088], ["Si", 0.8333, 0.3333, 0.1088], ["Si", 0.0, 0.6667, 0.1088], ["Si", 0.0, 0.1667, 0.1088], ["C", 0.1667, 0.6667, 0.1224], ["C", 0.3333, 0.0, 0.1224], ["C", 0.1667, 0.1667, 0.1224], ["C", 0.3333, 0.5, 0.1224], ["C", 0.5, 0.8333, 0.1224], ["C", 0.5, 0.3333, 0.1224], ["C", 0.6667, 0.6667, 0.1224], ["C", 0.8333, 0.0, 0.1224], ["C", 0.6667, 0.1667, 0.1224], ["C", 0.8333, 0.5, 0.1224], ["C", 0.0, 0.8333, 0.1224], ["C", 0.0, 0.3333, 0.1224], ["Si", 0.1667, 0.6667, 0.1631], ["Si", 0.3333, 0.0, 0.1631], ["Si", 0.1667, 0.1667, 0.1631], ["Si", 0.3333, 0.5, 0.1631], ["Si", 0.5, 0.8333, 0.1631], ["Si", 0.5, 0.3333, 0.1631], ["Si", 0.6667, 0.6667, 0.1631], ["Si", 0.8333, 0.0, 0.1631], ["Si", 0.6667, 0.1667, 0.1631], ["Si", 0.8333, 0.5, 0.1631], ["Si", 0.0, 0.8333, 0.1631], ["Si", 0.0, 0.3333, 0.1631], ["C", 1.0, 0.5, 0.1766], ["C", 0.1667, 0.8333, 0.1766], ["C", 0.0, 0.0, 0.1766], ["C", 0.1667, 0.3333, 0.1766], ["C", 0.3333, 0.6667, 0.1766], ["C", 0.3333, 0.1667, 0.1766], ["C", 0.5, 0.5, 0.1766], ["C", 0.6667, 0.8333, 0.1766], ["C", 0.5, 1.0, 0.1766], ["C", 0.6667, 0.3333, 0.1766], ["C", 0.8333, 0.6667, 0.1766], ["C", 0.8333, 0.1667, 0.1766], ["Si", 1.0, 0.5, 0.2175], ["Si", 0.1667, 0.8333, 0.2175], ["Si", 0.0, 0.0, 0.2175], ["Si", 0.1667, 0.3333, 0.2175], ["Si", 0.3333, 0.6667, 0.2175], ["Si", 0.3333, 0.1667, 0.2175], ["Si", 0.5, 0.5, 0.2175], ["Si", 0.6667, 0.8333, 0.2175], ["Si", 0.5, 1.0, 0.2175], ["Si", 0.6667, 0.3333, 0.2175], ["Si", 0.8333, 0.6667, 0.2175], ["Si", 0.8333, 0.1667, 0.2175], ["C", 0.1667, 0.6667, 0.2311], ["C", 0.3333, 0.0, 0.2311], ["C", 0.1667, 0.1667, 0.2311], ["C", 0.3333, 0.5, 0.2311], ["C", 0.5, 0.8333, 0.2311], ["C", 0.5, 0.3333, 0.2311], ["C", 0.6667, 0.6667, 0.2311], ["C", 0.8333, 0.0, 0.2311], ["C", 0.6667, 0.1667, 0.2311], ["C", 0.8333, 0.5, 0.2311], ["C", 0.0, 0.8333, 0.2311], ["C", 0.0, 0.3333, 0.2311], ["H", 0.1667, 0.6667, 0.2542], ["H", 0.3333, 0.0, 0.2542], ["H", 0.1667, 0.1667, 0.2542], ["H", 0.3333, 0.5, 0.2542], ["H", 0.5, 0.8333, 0.2542], ["H", 0.5, 0.3333, 0.2542], ["H", 0.6667, 0.6667, 0.2542], ["H", 0.8333, 0.0, 0.2542], ["H", 0.6667, 0.1667, 0.2542], ["H", 0.8333, 0.5, 0.2542], ["H", 0.0, 0.8333, 0.2542], ["H", 0.0, 0.3333, 0.2542], ["O", 0.2281, 0.2883, 0.8541], ["O", 0.3026, 0.0523, 0.8503], ["Ti", 0.9982, 0.6921, 0.9488], ["Sr", 0.0139, 0.6546, 0.6628], ["N", 0.1438, 0.1534, 0.7996], ["N", 0.8048, 0.3892, 0.7313], ["Ti", 0.8082, 0.2375, 0.7518], ["Ti", 0.5407, 0.2067, 0.7827], ["Ti", 0.5485, 0.9799, 0.7243], ["Sr", 0.1537, 0.1533, 0.6581], ["Sr", 0.2817, 0.9973, 0.9245], ["O", 0.7211, 0.3976, 0.7905], ["Ti", 0.374, 0.6339, 0.7474], ["O", 0.0058, 0.8703, 0.6799], ["O", 0.5606, 0.3294, 0.8628], ["N", 0.8331, 0.1845, 0.9609], ["O", 0.6689, 0.3342, 0.9652], ["N", 0.3984, 0.0281, 0.7375], ["O", 0.3498, 0.6851, 0.9642], ["O", 0.1508, 0.1923, 0.9136], ["O", 0.4966, 0.6095, 0.8116], ["Ti", 0.8211, 0.3358, 0.9463], ["O", 0.6452, 0.1158, 0.7716], ["O", 0.5697, 0.5966, 0.7538], ["Sr", 0.4633, 0.645, 0.666], ["Sr", 0.9701, 0.5904, 0.7696], ["Sr", 0.6643, 0.9216, 0.7988], ["O", 0.0384, 0.7522, 0.9129], ["O", 0.7005, 0.8514, 0.8487], ["N", 0.6195, 0.0512, 0.8674], ["O", 0.2924, 0.1894, 0.7019], ["N", 0.9647, 0.9823, 0.6282], ["O", 0.3204, 0.1699, 0.9657], ["Ti", 0.8914, 0.8467, 0.7112], ["Ti", 0.4613, 0.4535, 0.7793], ["Sr", 0.3509, 0.9706, 0.661], ["O", 0.7434, 0.8202, 0.6857], ["O", 0.8911, 0.1729, 0.8233], ["N", 0.7551, 0.1164, 0.7201], ["Ti", 0.8426, 0.8215, 0.6483], ["Ti", 0.6886, 0.3948, 0.8309], ["Sr", 0.8767, 0.0177, 0.9293], ["N", 0.5016, 0.3218, 0.7544], ["O", 0.4875, 0.4964, 0.6284], ["O", 0.5738, 0.1832, 0.6902], ["O", 0.4382, 0.2627, 0.9172], ["O", 0.6684, 0.8212, 0.6286], ["N", 0.823, 0.6568, 0.6308], ["Ti", 0.1614, 0.3251, 0.8878], ["Ti", 0.296, 0.8903, 0.766], ["O", 0.4566, 0.3161, 0.8102], ["O", 0.1139, 0.8606, 0.773], ["Ti", 0.7951, 0.2937, 0.6961], ["O", 0.9922, 0.3008, 0.7682], ["O", 0.8587, 0.8791, 0.7906], ["O", 0.1769, 0.327, 0.9656], ["O", 0.1414, 0.3324, 0.6278], ["Ti", 0.6067, 0.3627, 0.8999], ["Ti", 0.9776, 0.3389, 0.6455], ["O", 0.1657, 0.8326, 0.9663], ["Ti", 0.6294, 0.6647, 0.8418], ["O", 0.844, 0.3875, 0.8467], ["O", 0.7528, 0.5896, 0.837], ["N", 0.9766, 0.2851, 0.6828], ["Ti", 0.2817, 0.1915, 0.8296], ["Ti", 0.3192, 0.5992, 0.843], ["Sr", 0.136, 0.2848, 0.7257], ["O", 0.0241, 0.5108, 0.6248], ["O", 0.3887, 0.0038, 0.798], ["O", 0.6539, 0.8524, 0.9648], ["Ti", 0.8118, 0.2036, 0.8562], ["Ti", 0.4887, 0.838, 0.9444], ["O", 0.8372, 0.1839, 0.6248], ["O", 0.2388, 0.6925, 0.761], ["O", 0.4858, 0.9876, 0.9642], ["O", 0.7775, 0.3545, 0.9073], ["Ti", 0.6752, 0.5095, 0.7325], ["O", 0.3183, 0.5644, 0.7137], ["N", 0.8531, 0.6782, 0.7297], ["O", 0.8259, 0.3943, 0.6622], ["O", 0.1918, 0.5198, 0.8727], ["O", 0.2978, 0.4444, 0.7671], ["O", 0.1703, 0.4688, 0.8163], ["O", 0.5293, 0.0232, 0.6274], ["O", 0.9939, 0.0095, 0.7372], ["Ti", 0.0657, 0.285, 0.8036], ["O", 0.0063, 0.99, 0.9649], ["O", 0.5167, 0.8347, 0.751], ["N", 0.4775, 0.6202, 0.8688], ["O", 0.5776, 0.4373, 0.7001], ["O", 0.1647, 0.8341, 0.6279], ["Sr", 0.7033, 0.0125, 0.6616], ["O", 0.4742, 0.4782, 0.9624], ["Ti", 0.4481, 0.0152, 0.8401], ["Ti", 0.5188, 0.5984, 0.9072], ["Sr", 0.5984, 0.3749, 0.6495], ["O", 0.9562, 0.2422, 0.8832], ["O", 0.604, 0.1796, 0.8229], ["Ti", 0.4539, 0.2169, 0.7172], ["O", 0.3262, 0.4577, 0.9136], ["O", 0.4849, 0.8815, 0.6915], ["O", 0.4151, 0.861, 0.909], ["O", 0.8344, 0.6747, 0.9652], ["O", 0.6609, 0.5556, 0.9032], ["O", 0.3501, 0.1699, 0.6293], ["O", 0.6056, 0.797, 0.913], ["Sr", 0.9961, 0.5641, 0.8809], ["Ti", 0.0253, 0.9759, 0.7753], ["N", 0.3929, 0.8064, 0.8442], ["Ti", 0.3098, 0.3135, 0.9429], ["Ti", 0.5331, 0.8543, 0.8767], ["N", 0.9853, 0.5117, 0.961], ["O", 0.3348, 0.6817, 0.6292]]}, "structure_after_r2scan": {"lattice_angstrom": [[9.228, 5.328, 0.0], [-9.228, 5.328, 0.0], [0.0, 0.0, 46.304]], "sites_fractional": [["Si", 0.008, 0.5038, 0.5903], ["Si", 0.1647, 0.8317, 0.5931], ["Si", 0.9955, 0.9969, 0.5918], ["Si", 0.1668, 0.3351, 0.5921], ["Si", 0.3341, 0.6714, 0.5946], ["Si", 0.3358, 0.1622, 0.5938], ["Si", 0.4983, 0.5026, 0.5936], ["Si", 0.6662, 0.831, 0.5924], ["Si", 0.5038, 0.001, 0.5926], ["Si", 0.6696, 0.3337, 0.5821], ["Si", 0.8325, 0.6669, 0.5935], ["Si", 0.8367, 0.1684, 0.5891], ["C", 0.1697, 0.6698, 0.578], ["C", 0.335, 0.9987, 0.5791], ["C", 0.1692, 0.1669, 0.5799], ["C", 0.3331, 0.5021, 0.5794], ["C", 0.5018, 0.8342, 0.579], ["C", 0.5005, 0.3337, 0.5792], ["C", 0.6659, 0.665, 0.5786], ["C", 0.8308, 0.9993, 0.5775], ["C", 0.6682, 0.1663, 0.5769], ["C", 0.8372, 0.502, 0.5784], ["C", 0.9992, 0.8319, 0.5783], ["C", 0.0023, 0.3348, 0.577], ["Si", 0.1682, 0.6676, 0.5378], ["Si", 0.3326, 0.9987, 0.5382], ["Si", 0.1671, 0.1661, 0.5384], ["Si", 0.3334, 0.5013, 0.5384], ["Si", 0.4996, 0.8327, 0.5382], ["Si", 0.4989, 0.3333, 0.537], ["Si", 0.6664, 0.667, 0.5381], ["Si", 0.8327, 0.9991, 0.5373], ["Si", 0.6664, 0.1652, 0.536], ["Si", 0.835, 0.5017, 0.5365], ["Si", 0.9997, 0.8331, 0.538], ["Si", 0.0015, 0.3338, 0.5369], ["C", 0.1667, 0.5, 0.524], ["C", 0.3333, 0.8333, 0.524], ["C", 0.1667, 1.0, 0.524], ["C", 0.3333, 0.3333, 0.524], ["C", 0.5, 0.6667, 0.524], ["C", 0.5, 0.1667, 0.524], ["C", 0.6667, 0.5, 0.524], ["C", 0.8333, 0.8333, 0.524], ["C", 0.6667, 1.0, 0.524], ["C", 0.8333, 0.3333, 0.524], ["C", 0.0, 0.6667, 0.524], ["C", 0.0, 0.1667, 0.524], ["Si", 0.1667, 0.5, 0.4831], ["Si", 0.3333, 0.8333, 0.4831], ["Si", 0.1667, 1.0, 0.4831], ["Si", 0.3333, 0.3333, 0.4831], ["Si", 0.5, 0.6667, 0.4831], ["Si", 0.5, 0.1667, 0.4831], ["Si", 0.6667, 0.5, 0.4831], ["Si", 0.8333, 0.8333, 0.4831], ["Si", 0.6667, 1.0, 0.4831], ["Si", 0.8333, 0.3333, 0.4831], ["Si", 0.0, 0.6667, 0.4831], ["Si", 0.0, 0.1667, 0.4831], ["C", 0.1667, 0.6667, 0.4695], ["C", 0.3333, 0.0, 0.4695], ["C", 0.1667, 0.1667, 0.4695], ["C", 0.3333, 0.5, 0.4695], ["C", 0.5, 0.8333, 0.4695], ["C", 0.5, 0.3333, 0.4695], ["C", 0.6667, 0.6667, 0.4695], ["C", 0.8333, 0.0, 0.4695], ["C", 0.6667, 0.1667, 0.4695], ["C", 0.8333, 0.5, 0.4695], ["C", 0.0, 0.8333, 0.4695], ["C", 0.0, 0.3333, 0.4695], ["Si", 0.1667, 0.6667, 0.4287], ["Si", 0.3333, 0.0, 0.4287], ["Si", 0.1667, 0.1667, 0.4287], ["Si", 0.3333, 0.5, 0.4287], ["Si", 0.5, 0.8333, 0.4287], ["Si", 0.5, 0.3333, 0.4287], ["Si", 0.6667, 0.6667, 0.4287], ["Si", 0.8333, 0.0, 0.4287], ["Si", 0.6667, 0.1667, 0.4287], ["Si", 0.8333, 0.5, 0.4287], ["Si", 0.0, 0.8333, 0.4287], ["Si", 0.0, 0.3333, 0.4287], ["C", 1.0, 0.5, 0.4152], ["C", 0.1667, 0.8333, 0.4152], ["C", 0.0, 0.0, 0.4152], ["C", 0.1667, 0.3333, 0.4152], ["C", 0.3333, 0.6667, 0.4152], ["C", 0.3333, 0.1667, 0.4152], ["C", 0.5, 0.5, 0.4152], ["C", 0.6667, 0.8333, 0.4152], ["C", 0.5, 1.0, 0.4152], ["C", 0.6667, 0.3333, 0.4152], ["C", 0.8333, 0.6667, 0.4152], ["C", 0.8333, 0.1667, 0.4152], ["Si", 1.0, 0.5, 0.3743], ["Si", 0.1667, 0.8333, 0.3743], ["Si", 0.0, 0.0, 0.3743], ["Si", 0.1667, 0.3333, 0.3743], ["Si", 0.3333, 0.6667, 0.3743], ["Si", 0.3333, 0.1667, 0.3743], ["Si", 0.5, 0.5, 0.3743], ["Si", 0.6667, 0.8333, 0.3743], ["Si", 0.5, 1.0, 0.3743], ["Si", 0.6667, 0.3333, 0.3743], ["Si", 0.8333, 0.6667, 0.3743], ["Si", 0.8333, 0.1667, 0.3743], ["C", 0.1667, 0.6667, 0.3607], ["C", 0.3333, 0.0, 0.3607], ["C", 0.1667, 0.1667, 0.3607], ["C", 0.3333, 0.5, 0.3607], ["C", 0.5, 0.8333, 0.3607], ["C", 0.5, 0.3333, 0.3607], ["C", 0.6667, 0.6667, 0.3607], ["C", 0.8333, 0.0, 0.3607], ["C", 0.6667, 0.1667, 0.3607], ["C", 0.8333, 0.5, 0.3607], ["C", 0.0, 0.8333, 0.3607], ["C", 0.0, 0.3333, 0.3607], ["H", 0.1667, 0.6667, 0.3376], ["H", 0.3333, 0.0, 0.3376], ["H", 0.1667, 0.1667, 0.3376], ["H", 0.3333, 0.5, 0.3376], ["H", 0.5, 0.8333, 0.3376], ["H", 0.5, 0.3333, 0.3376], ["H", 0.6667, 0.6667, 0.3376], ["H", 0.8333, 0.0, 0.3376], ["H", 0.6667, 0.1667, 0.3376], ["H", 0.8333, 0.5, 0.3376], ["H", 0.0, 0.8333, 0.3376], ["H", 0.0, 0.3333, 0.3376], ["Si", 0.9969, 0.4988, 0.9994], ["Si", 0.1644, 0.8321, 0.0018], ["Si", 0.0006, 0.997, 0.9992], ["Si", 0.1633, 0.3301, 0.0013], ["Si", 0.3313, 0.665, 0.0012], ["Si", 0.3297, 0.1658, 0.0008], ["Si", 0.4947, 0.4967, 0.9989], ["Si", 0.6645, 0.8359, 1.0], ["Si", 0.4968, 0.998, 0.0003], ["Si", 0.6639, 0.3316, 0.0007], ["Si", 0.8305, 0.666, 0.0004], ["Si", 0.8315, 0.166, 0.9977], ["C", 0.1647, 0.6647, 0.0136], ["C", 0.3316, 0.9998, 0.0135], ["C", 0.1644, 0.1648, 0.0144], ["C", 0.3311, 0.4988, 0.0137], ["C", 0.4975, 0.8326, 0.0142], ["C", 0.4979, 0.3329, 0.0134], ["C", 0.6623, 0.6657, 0.012], ["C", 0.8332, 0.0002, 0.0126], ["C", 0.664, 0.1641, 0.0131], ["C", 0.8306, 0.4991, 0.0139], ["C", 0.9977, 0.8307, 0.0144], ["C", 0.9974, 0.3325, 0.013], ["Si", 0.1658, 0.6656, 0.0545], ["Si", 0.3332, 0.0002, 0.0545], ["Si", 0.1659, 0.166, 0.0546], ["Si", 0.3332, 0.4998, 0.0544], ["Si", 0.4999, 0.8335, 0.0546], ["Si", 0.4997, 0.3335, 0.0542], ["Si", 0.6657, 0.6662, 0.0538], ["Si", 0.8335, 0.0005, 0.0537], ["Si", 0.6664, 0.1658, 0.054], ["Si", 0.8331, 0.4999, 0.0543], ["Si", 0.9994, 0.8329, 0.0546], ["Si", 0.9991, 0.3329, 0.054], ["C", 0.1667, 0.5, 0.0679], ["C", 0.3333, 0.8333, 0.0679], ["C", 0.1667, 1.0, 0.0679], ["C", 0.3333, 0.3333, 0.0679], ["C", 0.5, 0.6667, 0.0679], ["C", 0.5, 0.1667, 0.0679], ["C", 0.6667, 0.5, 0.0679], ["C", 0.8333, 0.8333, 0.0679], ["C", 0.6667, 1.0, 0.0679], ["C", 0.8333, 0.3333, 0.0679], ["C", 0.0, 0.6667, 0.0679], ["C", 0.0, 0.1667, 0.0679], ["Si", 0.1667, 0.5, 0.1088], ["Si", 0.3333, 0.8333, 0.1088], ["Si", 0.1667, 1.0, 0.1088], ["Si", 0.3333, 0.3333, 0.1088], ["Si", 0.5, 0.6667, 0.1088], ["Si", 0.5, 0.1667, 0.1088], ["Si", 0.6667, 0.5, 0.1088], ["Si", 0.8333, 0.8333, 0.1088], ["Si", 0.6667, 1.0, 0.1088], ["Si", 0.8333, 0.3333, 0.1088], ["Si", 0.0, 0.6667, 0.1088], ["Si", 0.0, 0.1667, 0.1088], ["C", 0.1667, 0.6667, 0.1224], ["C", 0.3333, 0.0, 0.1224], ["C", 0.1667, 0.1667, 0.1224], ["C", 0.3333, 0.5, 0.1224], ["C", 0.5, 0.8333, 0.1224], ["C", 0.5, 0.3333, 0.1224], ["C", 0.6667, 0.6667, 0.1224], ["C", 0.8333, 0.0, 0.1224], ["C", 0.6667, 0.1667, 0.1224], ["C", 0.8333, 0.5, 0.1224], ["C", 0.0, 0.8333, 0.1224], ["C", 0.0, 0.3333, 0.1224], ["Si", 0.1667, 0.6667, 0.1631], ["Si", 0.3333, 0.0, 0.1631], ["Si", 0.1667, 0.1667, 0.1631], ["Si", 0.3333, 0.5, 0.1631], ["Si", 0.5, 0.8333, 0.1631], ["Si", 0.5, 0.3333, 0.1631], ["Si", 0.6667, 0.6667, 0.1631], ["Si", 0.8333, 0.0, 0.1631], ["Si", 0.6667, 0.1667, 0.1631], ["Si", 0.8333, 0.5, 0.1631], ["Si", 0.0, 0.8333, 0.1631], ["Si", 0.0, 0.3333, 0.1631], ["C", 1.0, 0.5, 0.1766], ["C", 0.1667, 0.8333, 0.1766], ["C", 0.0, 0.0, 0.1766], ["C", 0.1667, 0.3333, 0.1766], ["C", 0.3333, 0.6667, 0.1766], ["C", 0.3333, 0.1667, 0.1766], ["C", 0.5, 0.5, 0.1766], ["C", 0.6667, 0.8333, 0.1766], ["C", 0.5, 1.0, 0.1766], ["C", 0.6667, 0.3333, 0.1766], ["C", 0.8333, 0.6667, 0.1766], ["C", 0.8333, 0.1667, 0.1766], ["Si", 1.0, 0.5, 0.2175], ["Si", 0.1667, 0.8333, 0.2175], ["Si", 0.0, 0.0, 0.2175], ["Si", 0.1667, 0.3333, 0.2175], ["Si", 0.3333, 0.6667, 0.2175], ["Si", 0.3333, 0.1667, 0.2175], ["Si", 0.5, 0.5, 0.2175], ["Si", 0.6667, 0.8333, 0.2175], ["Si", 0.5, 1.0, 0.2175], ["Si", 0.6667, 0.3333, 0.2175], ["Si", 0.8333, 0.6667, 0.2175], ["Si", 0.8333, 0.1667, 0.2175], ["C", 0.1667, 0.6667, 0.2311], ["C", 0.3333, 0.0, 0.2311], ["C", 0.1667, 0.1667, 0.2311], ["C", 0.3333, 0.5, 0.2311], ["C", 0.5, 0.8333, 0.2311], ["C", 0.5, 0.3333, 0.2311], ["C", 0.6667, 0.6667, 0.2311], ["C", 0.8333, 0.0, 0.2311], ["C", 0.6667, 0.1667, 0.2311], ["C", 0.8333, 0.5, 0.2311], ["C", 0.0, 0.8333, 0.2311], ["C", 0.0, 0.3333, 0.2311], ["H", 0.1667, 0.6667, 0.2542], ["H", 0.3333, 0.0, 0.2542], ["H", 0.1667, 0.1667, 0.2542], ["H", 0.3333, 0.5, 0.2542], ["H", 0.5, 0.8333, 0.2542], ["H", 0.5, 0.3333, 0.2542], ["H", 0.6667, 0.6667, 0.2542], ["H", 0.8333, 0.0, 0.2542], ["H", 0.6667, 0.1667, 0.2542], ["H", 0.8333, 0.5, 0.2542], ["H", 0.0, 0.8333, 0.2542], ["H", 0.0, 0.3333, 0.2542], ["O", 0.2361, 0.2706, 0.8558], ["O", 0.3005, 0.0263, 0.8462], ["Ti", 0.9982, 0.6805, 0.9479], ["Sr", 0.0021, 0.6455, 0.6639], ["N", 0.159, 0.1394, 0.8004], ["N", 0.8327, 0.3926, 0.7322], ["Ti", 0.8144, 0.2412, 0.7576], ["Ti", 0.5221, 0.1517, 0.7793], ["Ti", 0.5614, 0.9853, 0.7244], ["Sr", 0.1601, 0.1516, 0.6573], ["Sr", 0.2724, 0.9943, 0.9259], ["O", 0.7452, 0.3385, 0.7884], ["Ti", 0.3391, 0.6124, 0.7432], ["O", 0.0181, 0.8789, 0.6775], ["O", 0.5521, 0.3011, 0.8588], ["N", 0.8315, 0.1796, 0.9606], ["O", 0.6717, 0.3312, 0.9653], ["N", 0.4054, 0.0225, 0.7416], ["O", 0.3416, 0.6743, 0.9651], ["O", 0.1593, 0.1676, 0.9146], ["O", 0.5297, 0.5686, 0.8109], ["Ti", 0.8213, 0.3319, 0.946], ["O", 0.6427, 0.0775, 0.7702], ["O", 0.6545, 0.5795, 0.7595], ["Sr", 0.4666, 0.6407, 0.6646], ["Sr", 0.9136, 0.6199, 0.7781], ["Sr", 0.6738, 0.8681, 0.7978], ["O", 0.0369, 0.7364, 0.9115], ["O", 0.7318, 0.7956, 0.8442], ["N", 0.6072, 0.9888, 0.8628], ["O", 0.2942, 0.1787, 0.7021], ["N", 0.9672, 0.9857, 0.6278], ["O", 0.3275, 0.1711, 0.9651], ["Ti", 0.9046, 0.8463, 0.7087], ["Ti", 0.4946, 0.4441, 0.7778], ["Sr", 0.3497, 0.9523, 0.6597], ["O", 0.7532, 0.8241, 0.685], ["O", 0.8845, 0.1237, 0.823], ["N", 0.7674, 0.1148, 0.7232], ["Ti", 0.8469, 0.8241, 0.6472], ["Ti", 0.6908, 0.3416, 0.8275], ["Sr", 0.8679, 0.0003, 0.9307], ["N", 0.5248, 0.3, 0.7535], ["O", 0.4905, 0.49, 0.6283], ["O", 0.5778, 0.1575, 0.6943], ["O", 0.4632, 0.3112, 0.9156], ["O", 0.6713, 0.8219, 0.6282], ["N", 0.8237, 0.6563, 0.6305], ["Ti", 0.1488, 0.2869, 0.8889], ["Ti", 0.2979, 0.8496, 0.7633], ["O", 0.4653, 0.2838, 0.8061], ["O", 0.1307, 0.8546, 0.7718], ["Ti", 0.8144, 0.2831, 0.6986], ["O", 0.9922, 0.2584, 0.7692], ["O", 0.8826, 0.8475, 0.7868], ["O", 0.1743, 0.3253, 0.9659], ["O", 0.1438, 0.3323, 0.6277], ["Ti", 0.6181, 0.3647, 0.8945], ["Ti", 0.9794, 0.3336, 0.6454], ["O", 0.1608, 0.8246, 0.9659], ["Ti", 0.6412, 0.6135, 0.845], ["O", 0.8272, 0.3254, 0.849], ["O", 0.7749, 0.5432, 0.8312], ["N", 0.9817, 0.2712, 0.6823], ["Ti", 0.3009, 0.1835, 0.8301], ["Ti", 0.2876, 0.555, 0.8463], ["Sr", 0.1379, 0.2714, 0.7252], ["O", 0.0171, 0.5052, 0.6255], ["O", 0.3846, 0.9266, 0.7973], ["O", 0.6516, 0.8468, 0.9645], ["Ti", 0.8037, 0.1441, 0.8564], ["Ti", 0.4813, 0.8235, 0.9459], ["O", 0.8383, 0.1813, 0.6245], ["O", 0.1958, 0.6474, 0.7558], ["O", 0.4826, 0.9789, 0.9643], ["O", 0.7844, 0.3636, 0.9067], ["Ti", 0.708, 0.4916, 0.7283], ["O", 0.3009, 0.5457, 0.7084], ["N", 0.8703, 0.6684, 0.7203], ["O", 0.8229, 0.3753, 0.6641], ["O", 0.1518, 0.4703, 0.8736], ["O", 0.3441, 0.4549, 0.7609], ["O", 0.1761, 0.4363, 0.8151], ["O", 0.5328, 0.025, 0.627], ["O", 0.0107, 0.0027, 0.7361], ["Ti", 0.062, 0.2494, 0.8049], ["O", 0.0098, 0.9896, 0.965], ["O", 0.4775, 0.8073, 0.7506], ["N", 0.4608, 0.5961, 0.8675], ["O", 0.5805, 0.4144, 0.6993], ["O", 0.1604, 0.8276, 0.6279], ["Sr", 0.7046, 0.0115, 0.661], ["O", 0.4709, 0.4764, 0.9632], ["Ti", 0.4295, 0.9636, 0.8374], ["Ti", 0.5017, 0.5605, 0.9039], ["Sr", 0.599, 0.3625, 0.6489], ["O", 0.9394, 0.175, 0.8843], ["O", 0.5805, 0.1318, 0.8206], ["Ti", 0.457, 0.2048, 0.7172], ["O", 0.3062, 0.4399, 0.9132], ["O", 0.4937, 0.8747, 0.6929], ["O", 0.4076, 0.8571, 0.9105], ["O", 0.8386, 0.6716, 0.9647], ["O", 0.6686, 0.5582, 0.8882], ["O", 0.3533, 0.1653, 0.629], ["O", 0.5702, 0.7516, 0.914], ["Sr", 0.9827, 0.5634, 0.8745], ["Ti", 0.0495, 0.9711, 0.7735], ["N", 0.3432, 0.7553, 0.8489], ["Ti", 0.3122, 0.3177, 0.945], ["Ti", 0.4904, 0.8085, 0.8801], ["N", 0.9839, 0.5037, 0.9616], ["O", 0.3382, 0.6844, 0.6292]]}, "definitions": "The barrier for holes is the channel's valence edge less the insulator's, and that for electrons is the insulator's conduction edge less the channel's. By our own rule, the glass's valence edge passes over one filled level for every 20 anions, which in oxides usually puts it 0.2 to 0.7 eV under the highest, and with nitrogen can put it further. Its conduction edge passes over up to as many empty levels that are spread over fewer than ten atoms.", "run_times": ["r²SCAN and HSE06 on the channel's crystal (8 atoms): 8 s on 16 vCPUs (Intel Xeon).", "melt, quench and vibrations of the glass with PET-MAD, 6 runs (102 atoms): 1,636 to 1,842 s each on 4 vCPUs (AMD EPYC).", "r²SCAN relaxation of the glass in the DFT code, 6 runs (102 atoms): 152 to 692 s each on 16 vCPUs (AMD EPYC, Intel Xeon).", "levels of the glass in the DFT code, once with HSE06 and twice with dielectric-dependent PBE0, 6 runs (102 atoms): 375 to 669 s each on 16 vCPUs (Intel Xeon).", "melt and quench of the insulator on the channel with PET-MAD, 10 runs (281 atoms): 1,233 to 2,043 s each on 16 vCPUs (AMD EPYC).", "r²SCAN relaxation of the stack in the DFT code, 10 runs (377 atoms): 285 to 644 s each on 16 vCPUs (AMD EPYC, Intel Xeon)."]}